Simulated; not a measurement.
{"formula": "C15H20O3", "space_group": "Cc", "property": "relaxed structure and formation energy", "method": {"name": "r²SCAN+rVV10", "program": "dft", "known_error": "On molecular and organic crystals with hydrogen in our tests, none with a Hubbard U, it put 14 formation energies 0.1 eV per atom below their measured enthalpies, and made volumes 5% too small, on average. Its competing phases and elements may have used any of our builds. Put on one zero, their energies agreed within 0.13 meV per atom in nine of ten, but about one magnetic run in fifty ended in another state."}, "notes": ["The hull is built from a list of measured and predicted phases of these elements, in the same method. Most of those were relaxed by a learned potential and then loosely by DFT, which in a few left the potential's cell as it was.", "The formation energy leaves out zero-point energy, which matters with so much hydrogen.", "The cohesive energy is relative to free atoms, and not to free molecules.", "An organic compound can lie far above the hull and still keep, since its bonds change only over high barriers.", "The groups are judged by their atoms' distances, and leave out bonds to metals.", "A label such as C1 counts that element's sites, in the structure's order.", "The formation energy is relative to graphite, H₂ molecules and O₂ molecules.", "Our list of phases has no other structure of this formula, so none was compared.", "In a crystal of molecules, the gap in r²SCAN+rVV10 was typically 35 to 45% narrower than by G₀W₀ in our tests."], "structure": {"cell": {"a": 11.142, "b": 8.738, "c": 12.545, "beta": 96.8}, "sites": [["C", "4a", 0, 0.011, 0], ["C", "4a", 0.0028, 0.0743, 0.3107], ["C", "4a", 0.048, 0.3217, 0.4135], ["C", "4a", 0.0623, 0.2694, 0.5325], ["C", "4a", 0.0673, 0.3876, 0.9152], ["C", "4a", 0.0987, 0.1908, 0.347], ["C", "4a", 0.1074, 0.1014, 0.5295], ["C", "4a", 0.1236, 0.4611, 0.3889], ["C", "4a", 0.1396, 0.4388, 0.2704], ["C", "4a", 0.1625, 0.2666, 0.2591], ["C", "4a", 0.1791, 0.1042, 0.4331], ["C", "4a", 0.2656, 0.1343, 0.6756], ["C", "4a", 0.355, 0.332, 0.0472], ["C", "4a", 0.4493, 0.2157, 0.0895], ["C", "4a", 0.4577, 0.4845, 0.3822], ["H", "4a", 0.0342, 0.1238, 0.0267], ["H", "4a", 0.0575, 0.3803, 1.0008], ["H", "4a", 0.0556, 0.4713, 0.2211], ["H", "4a", 0.122, 0.2904, 0.8947], ["H", "4a", 0.1351, 0.3372, 0.5757], ["H", "4a", 0.1295, 0.2216, 0.1801], ["H", "4a", 0.2126, 0.4495, 0.4362], ["H", "4a", 0.2121, 0.5095, 0.245], ["H", "4a", 0.2307, 0.2301, 0.7192], ["H", "4a", 0.2591, 0.2391, 0.2724], ["H", "4a", 0.2761, 0.3281, 0.0906], ["H", "4a", 0.3173, 0.0596, 0.7336], ["H", "4a", 0.3244, 0.1788, 0.6187], ["H", "4a", 0.3249, 0.3117, 0.9619], ["H", "4a", 0.3878, 0.4012, 0.3571], ["H", "4a", 0.4112, 0.1008, 0.0775], ["H", "4a", 0.4529, 0.1565, 0.8846], ["H", "4a", 0.473, 0.2343, 0.1759], ["H", "4a", 0.4735, 0.4367, 0.7253], ["H", "4a", 0.477, 0.1239, 0.3714], ["O", "4a", 0.1703, 0.0428, 0.6243], ["O", "4a", 0.2777, 0.0489, 0.4279], ["O", "4a", 0.4023, 0.4839, 0.0616]], "relaxed_in": "r²SCAN+rVV10", "before_relaxation": {"source": "a measured one from the Crystallography Open Database", "space_group": "Cc", "cell": {"a": 11.478, "b": 8.918, "c": 12.908, "beta": 96.23}, "sites": [["C", "4a", 0, 0.0065, 0], ["C", "4a", 0.0014, 0.073, 0.3155], ["C", "4a", 0.0441, 0.3178, 0.412], ["C", "4a", 0.0556, 0.2694, 0.5274], ["C", "4a", 0.0625, 0.3966, 0.9111], ["C", "4a", 0.0941, 0.1887, 0.3489], ["C", "4a", 0.1015, 0.1062, 0.5267], ["C", "4a", 0.1164, 0.4542, 0.3861], ["C", "4a", 0.133, 0.4294, 0.2717], ["C", "4a", 0.1565, 0.2622, 0.2623], ["C", "4a", 0.1721, 0.1087, 0.4331], ["C", "4a", 0.256, 0.1418, 0.6681], ["C", "4a", 0.3568, 0.336, 0.0457], ["C", "4a", 0.4453, 0.2181, 0.0826], ["C", "4a", 0.4593, 0.4864, 0.3857], ["H", "4a", 0.0319, 0.1058, 0.0193], ["H", "4a", 0.0535, 0.3924, 0.9841], ["H", "4a", 0.0631, 0.4582, 0.2271], ["H", "4a", 0.1127, 0.3165, 0.8936], ["H", "4a", 0.1164, 0.3313, 0.5655], ["H", "4a", 0.1249, 0.2251, 0.1943], ["H", "4a", 0.1934, 0.4469, 0.4268], ["H", "4a", 0.1987, 0.4876, 0.2524], ["H", "4a", 0.2247, 0.2276, 0.7005], ["H", "4a", 0.24, 0.2417, 0.2723], ["H", "4a", 0.2887, 0.3265, 0.0836], ["H", "4a", 0.3023, 0.0835, 0.7199], ["H", "4a", 0.3042, 0.1746, 0.6162], ["H", "4a", 0.3316, 0.3209, 0.9722], ["H", "4a", 0.4013, 0.4173, 0.363], ["H", "4a", 0.4109, 0.1196, 0.0698], ["H", "4a", 0.4614, 0.1657, 0.887], ["H", "4a", 0.466, 0.2287, 0.1571], ["H", "4a", 0.474, 0.4374, 0.7454], ["H", "4a", 0.4871, 0.1135, 0.3715], ["O", "4a", 0.1621, 0.0524, 0.6203], ["O", "4a", 0.2687, 0.0574, 0.4286], ["O", "4a", 0.4054, 0.483, 0.0611]]}}, "values": {"formation_energy_eV_per_atom": -0.192, "energy_above_hull_meV_per_atom": 179, "cohesive_energy_eV_per_atom": 4.69, "band_gap_eV": 3.94, "gap_is_direct": false, "least_direct_gap_eV": 3.96, "density_g_per_cm3": 1.36, "volume_Å3_per_atom": 7.98, "magnetic_order": "none", "covalent_groups_of_non_metals_per_formula_unit": {"C15H20O3": 1}, "dimensions_of_bonding": 0, "is_polar": true, "nearest_neighbours_Å": {"C–H": 1.08, "C–O": 1.21, "C–C": 1.33}, "neighbours": {"C1": "1 H at 1.09 Å, 1 O at 1.43 Å and 2 C at 1.50 and 1.56 Å", "C2 and C15": "1 H at 1.08 to 1.09 Å and 2 C (1 at 1.33 and 1 at 1.50 to 1.51 Å) (C–C–C 120 to 123°)", "C3, C4 and C8": "1 H at 1.09 to 1.10 Å and 3 C at 1.52 to 1.56 Å", "C5": "3 H (2 at 1.09 and 1 at 1.10 Å) and 1 C at 1.52 Å", "C6": "4 C at 1.51 to 1.56 Å", "C7": "1 O at 1.40 Å and 3 C (1 at 1.53, 1 at 1.55 and 1 at 1.56 Å)", "C9, C10 and C14": "2 H at 1.09 to 1.10 Å (106 to 108° apart) and 2 C at 1.51 to 1.54 Å (C–C–C 105 to 111°)", "C11": "1 O at 1.21 Å and 2 C at 1.52 and 1.53 Å", "C12": "3 H (1 at 1.09 and 2 at 1.10 Å) and 1 O at 1.42 Å", "C13": "2 H at 1.09 and 1.10 Å (108° apart), 1 O at 1.43 Å and 1 C at 1.51 Å (O–C–C 110°)", "H1, H2, H3, H4, H5, H6, H7, H8, H9, H10, H11, H12, H13, H14, H15, H16, H17, H18, H19 and H20": "1 C at 1.08 to 1.10 Å", "O1 and O3": "2 C at 1.40 to 1.43 Å (112 to 117° apart)", "O2": "1 C at 1.21 Å"}, "lowest_mixture_of_other_formulas": [{"formula": "CH4", "space_group": "I-43m", "share_of_atoms": 0.461, "formation_energy_eV_per_atom": -0.258, "structure_is_from": "the Materials Project"}, {"formula": "C", "share_of_atoms": 0.303}, {"formula": "H2O", "space_group": "R-3", "share_of_atoms": 0.237, "formation_energy_eV_per_atom": -1.067, "structure_is_from": "the Materials Project"}], "energy_above_that_mixture_meV_per_atom": 179}, "measured": ["Measured at 293 K: a = 11.478 Å, b = 8.918 Å, c = 12.908 Å and β = 96.23° (He et al., Chem. Commun., 2017; COD 7120389). The relaxed volume is 7.7% smaller. In the measured cell, the relaxed fractional coordinates put every atom but H within 0.12 Å of its measured place, and every H within 0.29 Å. A measured place of H is often rough, above all where it was found with X-rays, which hardly see H and put it too near the atom that it is bonded to."], "notes_on_the_results": {"notes": ["DFT reaches this structure both by itself and after a learned potential has taken the relaxation's first steps. No distortion of lower symmetry was looked for, except any that an order of spins or orbitals brings, so the crystal may be unstable against one.", "Its volume ends 8% smaller than in the measured structure from which it began. The calculation leaves out thermal and zero-point expansion.", "The strongest bonds, judged by their lengths, form separate C₁₅H₂₀O₃ groups, and the shortest contact between those is H–H at 2.20 Å. Between atoms other than H it is C–O at 3.20 Å.", "No moments survive from a start with parallel spins.", "The band gap is indirect, from the zone-boundary point k = (0.5, 0.5, 0) to the zone-boundary point k = (0, 0, 0.5). The least direct gap lies at the zone-boundary point k = (0.5, 0.5, 0). Here k is in the reciprocal axes of the conventional cell."]}, "run_times": {"relaxation_and_ground_state": ["The learned potential PET-MAD, first guess at the structure, which DFT may not use (76 atoms): 85 s on 4 vCPUs (AMD EPYC).", "r²SCAN+rVV10 single point, 2 runs (76 atoms, 16 k-points, spin-polarised): 17 to 36 s each on 16 vCPUs (Intel Xeon).", "r²SCAN+rVV10 relaxation, 4 runs (76 atoms): from 13 s (16 k-points, 3 steps) to 45 s (72 k-points, 2 steps) on 16 vCPUs (Intel Xeon), summing to 2.1 min.", "r²SCAN+rVV10 single point with band energies, 3 runs (76 atoms, 18 k-points): from 22 s (bands at 10 k-points) to 49 s (bands at 29 k-points) on 16 vCPUs (Intel Xeon), summing to 1.8 min.", "Together these used 82 vCPU-minutes."]}}